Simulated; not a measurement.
{"material": "amorphous SiO₂/largely crystalline HfO₂ with an oxide layer of 75% Tb and 25% Sc", "family": "dipole layers between amorphous silica and largely crystalline hafnia", "design": {"dopant": "Sc", "codopant": "Tb", "share": 75}, "added_cations_1e14_per_cm2": {"Sc": 1.81, "Tb": 5.44}, "method": "Learned potentials made this structure. NEP89 quenched the two films, and PET-MAD relaxed them, and then, with every mass set to 25 u, melted the middle of the stack at 5000 K, held it at 3200 K for 4.5 ps, cooled it to 1400 K in 9 ps and then to 100 K, and relaxed it. r²SCAN in our DFT code at 500 eV (PAW, Γ point, dipole correction) then relaxed it for up to 12 steps, towards 0.12 eV/Å. Atoms tagged 0 stayed where the potentials put them, and those tagged 2 moved as one body. The undoped stacks' and crystalline oxides' values were calculated beforehand in our DFT code, with the same PAW files. A threshold shift is the vacuum step of a blank, which is the same stack with a layer of HfO₂, less this stack's. The learned potential is poor for open 4f shells, so it melted Y in place of Tb, and only the DFT relaxation tells the two apart. There Tb is trivalent, with its 4f electrons held in the core, so their levels are left out of the gap.", "check_against_measurements": "This method missed its check: for six elements, differences between mean shifts were 0.32 V off, where 0.25 was allowed and predicting no change gives 0.44. That supports a large change's direction, and not its size. The other quantities are unchecked. Measured with Sc alone, in other stacks: −0.05 V for a whole film of its oxide, with fixed charge taken out (Adachi et al., ECS Transactions 11(4), 157, 2007). No measured shift was compared for Tb.", "limits": "There is no silicon channel, gate metal or fixed charge, and the layer was put at the interface by hand. The potentials have no explicit long-range electrostatics. PET-MAD's energies favour large dipoles more than r²SCAN's do, so it probably exaggerates differences between layers. The slab's free faces can set its gap. The melt's height is fixed by an assumed volume for each oxide, which the added thickness mostly repeats.", "note": "This is one small glass. Its step scatters from glass to glass by 0.6 to 1.2 V, depending on the layer, so only the mean of many is a prediction. A state's shares are as our DFT code divides it among the atoms, and another division would give other shares.", "caution": "Some of these results are doubtful; see the notes after them.", "zero_of_the_shifts": "The blank only adds HfO₂ to HfO₂, which should shift nothing, yet its vacuum step lies 0.26 ± 0.05 V from that of the stack with no layer, for an unknown cause. So the zero of these shifts is unsure by about that much, and those from the blank were mostly more negative than the measured ones. This layer's mean shift is negative from the blank and positive from the stack with no layer, so the calculation doesn't show which way it moves a threshold.", "threshold_shift_of_all_cells_V": {"mean": -0.254, "standard_error": 0.078, "cells": 127, "mean_from_the_stack_with_no_layer": 0.014}, "r2SCAN": {"vacuum_step_hafnia_less_silica_eV": -2.857, "slab_gap_eV": 3.408, "highest_filled_state_shares": {"O": 0.95, "Si": 0.01, "Hf": 0.03, "Tb": 0.02, "Sc": 0.0}, "lowest_empty_state_shares": {"O": 0.39, "Si": 0.0, "Hf": 0.61, "Tb": 0.0, "Sc": 0.0}, "threshold_shift_V": 1.356, "largest_force_left_eV_per_angstrom": 0.115, "dopants": {"Sc": {"effective_coordination_number": 4.85, "oxygen_bond_angstrom": 2.062, "share_of_its_oxygens_on_Si": 0.75, "share_of_its_oxygens_on_Hf": 0.25}, "Tb": {"effective_coordination_number": 5.22, "oxygen_bond_angstrom": 2.274, "share_of_its_oxygens_on_Si": 0.48, "share_of_its_oxygens_on_Hf": 0.56}}, "Si_O_Si_bridges": 39, "oxygens_on_one_Si": 18, "O_O_bonds": 0}, "structure_from_the_learned_potentials": {"cell_angstrom": [10.5, 10.5, 29.0], "elements": "O Si O O O O Si O O O Si O O O Si O O Si O Si O Si O O O Si O Si Si O Si Si O O O O Si O O O O O Si O O O O O Si Si Si Si O O O O O O O O Si O O Si Si Si O O Si O Si O O Hf O Hf Hf Hf Hf O Hf O Hf Hf O O Hf O Hf O Hf O Hf O O Hf O O O Hf O Hf O O O O O O O O O O Hf O O O O O O O O O O O Hf Hf Hf O Hf O O Hf O O O O Hf O Hf O Hf O O O Tb O O O O O Tb O O O Sc O Tb Tb O O Tb Sc Tb O", "tags": "01010000100110100100010101110100001000111101111011010101101111101001001111221122122112121211222211111221222112212122211112221221111212111222212111111111111111111111", "positions_angstrom": [[2.121, 7.28, 5.257], [6.438, 8.436, 9.993], [10.264, 1.556, 7.992], [7.003, 6.043, 13.724], [2.691, 8.242, 7.747], [8.355, 8.876, 6.812], [4.831, 10.38, 6.141], [0.05, 10.174, 6.032], [4.83, 8.832, 14.733], [6.27, 8.581, 8.38], [0.687, 0.964, 6.769], [2.606, 9.201, 11.338], [1.517, 2.754, 9.91], [10.127, 7.461, 5.628], [1.385, 8.793, 12.324], [0.096, 8.623, 8.044], [5.405, 4.219, 6.407], [5.881, 5.392, 10.134], [1.073, 3.748, 7.597], [0.381, 2.865, 8.752], [3.674, 9.359, 5.563], [8.408, 5.83, 13.018], [3.021, 3.514, 5.734], [9.311, 5.96, 9.76], [0.8, 4.905, 5.274], [5.942, 2.439, 14.943], [4.95, 2.487, 16.276], [4.619, 10.355, 14.216], [0.868, 6.426, 5.841], [5.007, 4.841, 11.412], [1.425, 3.586, 6.022], [3.498, 0.993, 8.364], [4.831, 1.484, 5.667], [4.603, 10.494, 7.734], [8.333, 9.825, 12.954], [6.742, 6.724, 6.65], [9.913, 8.779, 6.582], [4.023, 2.496, 7.966], [3.547, 0.704, 9.974], [1.046, 4.596, 11.869], [6.276, 10.443, 18.093], [8.955, 7.219, 12.295], [6.857, 8.356, 6.894], [6.306, 6.904, 10.527], [1.36, 7.179, 12.569], [9.565, 3.404, 9.577], [7.105, 4.355, 9.91], [1.055, 6.288, 7.46], [4.202, 4.152, 12.645], [8.668, 4.581, 10.232], [1.317, 7.613, 8.35], [8.859, 8.829, 11.838], [0.813, 2.128, 5.619], [10.455, 9.078, 11.534], [2.126, 0.716, 7.511], [4.264, 0.167, 12.658], [3.2, 3.084, 11.97], [6.137, 9.443, 5.898], [1.076, 7.207, 15.161], [1.534, 7.186, 9.848], [3.918, 10.101, 11.13], [0.907, 1.906, 12.353], [3.367, 5.131, 13.659], [5.452, 5.758, 7.021], [7.673, 0.437, 18.821], [3.242, 7.932, 6.229], [4.287, 6.706, 6.414], [5.237, 9.291, 10.672], [4.372, 2.923, 6.423], [5.309, 5.519, 8.627], [1.605, 3.062, 11.522], [7.9, 8.932, 10.523], [10.04, 7.569, 17.758], [7.642, 5.899, 18.444], [2.562, 3.416, 21.722], [4.312, 4.831, 22.207], [4.308, 5.975, 18.278], [9.643, 3.359, 19.571], [4.312, 10.078, 22.221], [6.066, 5.943, 21.927], [5.937, 8.628, 19.573], [9.561, 3.413, 21.726], [0.812, 4.828, 22.207], [0.917, 5.899, 18.345], [9.494, 5.137, 18.706], [2.562, 0.691, 21.925], [9.726, 8.506, 19.524], [4.311, 8.704, 23.693], [0.534, 0.832, 18.041], [7.808, 3.455, 23.68], [2.662, 8.58, 19.539], [0.987, 10.267, 16.467], [9.563, 2.162, 23.309], [2.561, 8.665, 21.737], [4.308, 3.459, 23.678], [0.813, 10.076, 22.221], [2.421, 1.831, 17.769], [8.005, 5.855, 16.491], [2.695, 4.55, 17.99], [9.679, 6.979, 15.833], [5.998, 7.33, 17.919], [7.814, 4.828, 22.211], [0.812, 6.263, 23.738], [4.482, 2.043, 19.195], [4.312, 1.02, 23.738], [6.059, 3.418, 21.723], [6.06, 8.666, 21.738], [0.271, 5.263, 16.578], [7.711, 4.459, 20.119], [0.813, 1.018, 23.739], [0.815, 3.457, 23.678], [7.884, 7.514, 19.647], [2.562, 7.41, 23.317], [1.585, 9.573, 13.727], [7.818, 6.262, 23.741], [9.562, 0.685, 21.93], [6.064, 0.691, 21.927], [9.822, 1.451, 15.0], [0.804, 2.072, 19.796], [0.867, 9.896, 19.653], [0.983, 4.546, 19.992], [9.563, 5.941, 21.923], [9.56, 8.662, 21.736], [4.312, 6.264, 23.737], [5.988, 3.32, 19.676], [7.811, 10.076, 22.223], [6.062, 2.166, 23.308], [6.001, 4.674, 18.218], [2.558, 3.135, 19.525], [4.336, 9.824, 20.136], [0.846, 7.368, 19.915], [2.563, 2.167, 23.307], [4.259, 4.516, 20.071], [2.561, 5.943, 21.922], [4.436, 5.905, 16.249], [9.911, 2.531, 17.705], [4.19, 0.88, 17.52], [7.812, 1.017, 23.743], [9.564, 7.409, 23.317], [0.812, 8.704, 23.693], [6.064, 7.412, 23.318], [4.329, 7.33, 19.829], [7.807, 8.703, 23.694], [7.666, 9.96, 20.136], [1.31, 1.228, 14.302], [2.544, 7.186, 17.955], [1.425, 3.523, 14.874], [5.978, 0.793, 14.539], [9.591, 5.513, 14.167], [3.507, 0.457, 15.295], [9.594, 3.533, 15.664], [8.647, 4.655, 11.911], [8.249, 8.392, 15.488], [3.344, 9.616, 17.802], [1.327, 5.549, 13.784], [9.083, 10.389, 18.183], [6.25, 7.089, 15.448], [2.415, 8.778, 15.808], [7.667, 2.01, 19.246], [5.105, 3.315, 13.821], [3.349, 4.064, 15.76], [0.294, 6.342, 10.983], [8.232, 0.052, 14.876], [7.459, 2.752, 15.248]]}, "structure_after_r2SCAN": {"cell_angstrom": [10.5, 10.5, 29.0], "elements": "O Si O O O O Si O O O Si O O O Si O O Si O Si O Si O O O Si O Si Si O Si Si O O O O Si O O O O O Si O O O O O Si Si Si Si O O O O O O O O Si O O Si Si Si O O Si O Si O O Hf O Hf Hf Hf Hf O Hf O Hf Hf O O Hf O Hf O Hf O Hf O O Hf O O O Hf O Hf O O O O O O O O O O Hf O O O O O O O O O O O Hf Hf Hf O Hf O O Hf O O O O Hf O Hf O Hf O O O Tb O O O O O Tb O O O Sc O Tb Tb O O Tb Sc Tb O", "tags": "01010000100110100100010101110100001000111101111011010101101111101001001111221122122112121211222211111221222112212122211112221221111212111222212111111111111111111111", "positions_angstrom": [[2.121, 7.28, 5.257], [6.508, 8.476, 9.969], [10.264, 1.556, 7.992], [7.044, 6.144, 13.543], [2.691, 8.242, 7.747], [8.355, 8.876, 6.812], [4.831, 10.38, 6.141], [0.05, 10.174, 6.032], [4.861, 8.966, 14.573], [6.27, 8.581, 8.38], [0.687, 0.964, 6.769], [2.745, 9.152, 11.268], [1.537, 2.76, 9.886], [10.127, 7.461, 5.628], [1.466, 8.835, 12.198], [0.096, 8.623, 8.044], [5.405, 4.219, 6.407], [5.923, 5.443, 10.098], [1.073, 3.748, 7.597], [0.381, 2.865, 8.752], [3.674, 9.359, 5.563], [8.464, 5.965, 12.869], [3.021, 3.514, 5.734], [9.337, 6.003, 9.623], [0.8, 4.905, 5.274], [6.039, 2.532, 14.792], [5.116, 2.6, 16.162], [4.681, 10.497, 14.088], [0.868, 6.426, 5.841], [5.019, 4.884, 11.337], [1.425, 3.586, 6.022], [3.498, 0.993, 8.364], [4.831, 1.484, 5.667], [4.603, 10.494, 7.734], [8.473, 9.969, 12.803], [6.742, 6.724, 6.65], [9.913, 8.779, 6.582], [4.023, 2.496, 7.966], [3.565, 0.734, 9.966], [1.093, 4.641, 11.811], [6.33, 10.662, 17.84], [9.028, 7.348, 12.167], [6.857, 8.356, 6.894], [6.38, 6.942, 10.513], [1.363, 7.236, 12.469], [9.579, 3.423, 9.562], [7.133, 4.394, 9.88], [1.055, 6.288, 7.46], [4.216, 4.208, 12.55], [8.697, 4.64, 10.133], [1.317, 7.613, 8.35], [8.974, 8.954, 11.69], [0.813, 2.128, 5.619], [10.566, 9.191, 11.396], [2.126, 0.716, 7.511], [4.27, 0.303, 12.561], [3.203, 3.106, 11.955], [6.137, 9.443, 5.898], [1.131, 7.322, 15.021], [1.564, 7.197, 9.842], [3.997, 10.129, 11.073], [0.87, 1.972, 12.301], [3.419, 5.223, 13.548], [5.452, 5.758, 7.021], [7.726, 0.662, 18.562], [3.242, 7.932, 6.229], [4.287, 6.706, 6.414], [5.359, 9.362, 10.695], [4.372, 2.923, 6.423], [5.309, 5.519, 8.627], [1.611, 3.104, 11.479], [7.987, 9.002, 10.402], [10.073, 7.768, 17.532], [7.688, 6.121, 18.221], [2.615, 3.648, 21.459], [4.366, 5.062, 21.945], [4.352, 6.182, 18.056], [9.688, 3.582, 19.321], [4.365, 10.309, 21.959], [6.12, 6.174, 21.665], [5.982, 8.857, 19.306], [9.614, 3.644, 21.463], [0.865, 5.059, 21.945], [0.965, 6.092, 18.105], [9.546, 5.391, 18.538], [2.615, 0.922, 21.663], [9.783, 8.718, 19.269], [4.364, 8.935, 23.43], [0.576, 1.04, 17.773], [7.862, 3.686, 23.418], [2.708, 8.785, 19.289], [1.15, 10.341, 16.351], [9.616, 2.393, 23.047], [2.615, 8.896, 21.475], [4.362, 3.69, 23.416], [0.866, 10.307, 21.959], [2.484, 2.008, 17.541], [8.057, 6.025, 16.288], [2.75, 4.736, 17.764], [9.717, 7.147, 15.624], [6.045, 7.529, 17.689], [7.867, 5.06, 21.948], [0.865, 6.494, 23.476], [4.509, 2.264, 19.006], [4.366, 1.251, 23.475], [6.113, 3.649, 21.461], [6.113, 8.897, 21.475], [0.302, 5.414, 16.384], [7.738, 4.683, 19.868], [0.866, 1.249, 23.477], [0.868, 3.688, 23.416], [7.924, 7.756, 19.409], [2.616, 7.64, 23.054], [1.682, 9.639, 13.593], [7.871, 6.493, 23.479], [9.615, 0.916, 21.668], [6.118, 0.922, 21.665], [9.978, 1.518, 15.013], [0.848, 2.279, 19.556], [0.914, 10.121, 19.396], [1.041, 4.752, 19.747], [9.617, 6.172, 21.661], [9.614, 8.893, 21.474], [4.366, 6.495, 23.474], [6.029, 3.536, 19.411], [7.864, 10.307, 21.961], [6.116, 2.397, 23.046], [6.048, 4.881, 17.953], [2.602, 3.323, 19.283], [4.393, 10.076, 19.886], [0.894, 7.59, 19.686], [2.616, 2.398, 23.044], [4.324, 4.756, 19.824], [2.614, 6.174, 21.66], [4.445, 6.107, 16.038], [9.964, 2.776, 17.495], [4.255, 1.033, 17.353], [7.866, 1.248, 23.48], [9.617, 7.64, 23.054], [0.866, 8.935, 23.43], [6.117, 7.643, 23.056], [4.379, 7.563, 19.594], [7.861, 8.934, 23.432], [7.721, 10.201, 19.88], [1.442, 1.303, 14.208], [2.583, 7.376, 17.732], [1.494, 3.641, 14.746], [6.058, 0.898, 14.376], [9.646, 5.657, 14.012], [3.607, 0.629, 15.172], [9.685, 3.665, 15.435], [8.741, 4.774, 11.804], [8.281, 8.543, 15.289], [3.52, 9.719, 17.586], [1.384, 5.646, 13.7], [9.119, 10.619, 17.901], [6.291, 7.25, 15.23], [2.557, 8.826, 15.632], [7.705, 2.233, 18.982], [5.14, 3.405, 13.729], [3.459, 4.155, 15.6], [0.294, 6.336, 10.911], [8.312, 0.206, 14.726], [7.571, 2.831, 15.008]]}, "notes_on_the_results": {"known_limit": "Where our DFT code holds a lanthanide's 4f shell in the core, it uses pslibrary's PAW files with an added f projector. That projector was set by agreement with VASP, so a repeat in VASP isn't wholly independent. "}, "run_times": ["melt and quench of 2 cells with the learned potential PET-MAD, 64 runs (164 atoms): 1,965 to 4,419 s each on 4 vCPUs (AMD EPYC, Intel Xeon).", "r²SCAN relaxation in our DFT code, 128 runs (164 atoms): 109 to 863 s each on 16 vCPUs (AMD EPYC, Intel Xeon).", "HSE06 single point in our DFT code, 4 runs (164 atoms): 542 to 845 s each on 16 vCPUs (AMD EPYC, Intel Xeon)."]}